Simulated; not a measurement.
{"material": "amorphous SiO₂/largely crystalline HfO₂ with an oxide layer of 50% Ca and 50% Y", "family": "dipole layers between amorphous silica and largely crystalline hafnia", "design": {"dopant": "Ca", "codopant": "Y", "share": 50}, "added_cations_1e14_per_cm2": {"Ca": 3.63, "Y": 3.63}, "method": "Learned potentials made this structure. NEP89 quenched the two films, and PET-MAD relaxed them, and then, with every mass set to 25 u, melted the middle of the stack at 5000 K, held it at 3200 K for 4.5 ps, cooled it to 1400 K in 9 ps and then to 100 K, and relaxed it. r²SCAN in our DFT code at 500 eV (PAW, Γ point, dipole correction) then relaxed it for up to 12 steps, towards 0.12 eV/Å. Atoms tagged 0 stayed where the potentials put them, and those tagged 2 moved as one body. The undoped stacks' and crystalline oxides' values were calculated beforehand in our DFT code, with the same PAW files. A threshold shift is the vacuum step of a blank, which is the same stack with a layer of HfO₂, less this stack's.", "check_against_measurements": {"summary": "This method missed its check against measured shifts twice. At first, against the stack with no layer, only three of La, Al, Y, Mg and Sc had the right sign, where four were asked. The blank was brought in after that, and Ti, Ta, Sr and three lanthanides were tried, the last with Y standing in for them in the melt. Differences between layers were then 0.32 V off (root mean square), where 0.25 was allowed and predicting no change gives 0.44. Against the blank, ten of the 11 shifts were too negative, and two of the three measured as positive weren't reproduced. The most negative shift was about twice the largest reported for it, and for the four new elements with negative measured shifts, differences were no better than predicting none. So the check supports a large change's direction, and not its size. Most measured doses are unknown, and two values are inferred from abstracts. The other elements, and the gap, thickness and energy, are unchecked.", "properties": {"threshold shift": {"bar": "missed, with differences between layers 0.32 V off, where 0.25 was allowed and predicting no change gives 0.44, and two of three measured positive shifts not reproduced", "least_change_taken_as_resolved": "0.75 V"}}}, "limits": "There is no silicon channel, gate metal or fixed charge, and the layer was put at the interface by hand. The potentials have no explicit long-range electrostatics. PET-MAD's energies favour large dipoles more than r²SCAN's do, so it probably exaggerates differences between layers. The slab's free faces can set its gap. The melt's height is fixed by an assumed volume for each oxide, which the added thickness mostly repeats.", "zero_of_the_shifts": "The blank only adds HfO₂ to HfO₂, which should shift nothing, yet its vacuum step lies 0.26 ± 0.05 V from that of the stack with no layer, for an unknown cause. So the zero of these shifts is unsure by about that much, and those from the blank were mostly more negative than the measured ones.", "cells": 128, "threshold_shift_V": {"mean": -0.735, "standard_error": 0.08}, "added_thickness_angstrom": {"mean": 2.305, "standard_error": 0.024}, "slab_gap_r2SCAN_plus_HSE06_opening_eV": {"mean": 4.91, "standard_error": 0.054}, "energy_per_cation_from_crystalline_oxide_eV": {"mean": -0.374, "standard_error": 0.029}, "single_cells_shifts_V": [-0.84, -1.24, -0.89, -1.5, -0.47, -0.37, 0.46, -3.07, 0.13, -0.89, -3.4, -0.99, 0.88, -0.12, -0.59, -0.95, -0.23, -0.08, 0.15, -0.71, -1.52, -1.2, -0.34, -0.23, -0.4, -0.24, -1.08, -2.08, 0.23, -0.52, -0.24, -0.41, -1.16, 0.24, 0.0, -1.41, -1.19, -0.21, 0.3, -0.61, -1.15, 0.13, -1.12, -1.73, -0.7, 0.06, 1.25, 0.66, 0.33, -0.95, -0.93, -1.49, 0.16, 1.82, -0.45, -0.36, -0.13, -2.03, -0.74, -1.54, -0.6, -2.41, -0.97, 0.61, -0.89, -1.38, -3.45, -0.17, -1.53, -1.48, -0.56, 1.21, 1.08, -0.88, -0.01, -2.04, -0.08, -1.05, -1.1, -0.69, -1.52, -1.5, -0.84, -1.16, -0.88, -0.86, -1.0, -0.93, -0.69, -0.17, -0.7, -0.58, 0.09, -0.08, -0.29, -0.47, -2.6, -0.62, -1.1, -2.21, -1.45, -1.5, 1.22, -0.29, -0.58, -0.84, -1.31, 0.12, -0.58, 0.73, -0.12, -1.83, -1.31, -0.75, 0.46, -0.89, -2.61, -1.68, -0.87, -0.68, -1.09, -0.49, -0.71, -1.61, -2.32, -1.92, -0.89, -0.11], "report": "Means over 128 cells, each ± its standard error. Learned potentials melted, quenched and relaxed them, and r²SCAN relaxed their middles further.\nThreshold shift from the blank: −0.73 ± 0.08 V. Single cells scatter by 0.91 V, with quartiles of −1.20, −0.71 and −0.17 V.\nThat is a dipole of −0.27 ± 0.03 D for each added cation, counted positive where the hafnia's side is positive.\nFrom the stack with no layer, the shift would be −0.47 ± 0.08 V. The check against measurements didn't settle which zero is better.\nFormal ionic charges on the same atoms, with no electronic screening, would give −0.75 ± 0.31 V from the blank.\nIn 4 of the cells, HSE06 at fixed atoms moves the shift by −0.03 ± 0.01 V. That isn't included.\nNo measured shift was compared for Ca.\nMeasured with Y alone, in other stacks: −0.14 V for 0.1 nm of its oxide, and −0.22 V for 0.7 nm (Zheng et al., IEEE Transactions on Electron Devices, 2022).\nCa: effective coordination number 4.9, with Ca–O bonds of 2.35 Å. Of its oxygens, 54% also bind Si and 52% Hf. Its depths have a standard deviation of 2.1 Å.\nY: effective coordination number 5.2, with Y–O bonds of 2.26 Å. Of its oxygens, 47% also bind Si and 57% Hf. Its depths have a standard deviation of 1.8 Å.\nAgainst the stack with no layer, Si–O–Si bridges change by −2.5 ± 0.2 a cell, and oxygens on just one Si by +5.0 ± 0.4. Against the blank, whose HfO₂ itself opens about two bridges, they change by −0.4 ± 0.2 and +0.9 ± 0.4.\nThickness added to the stack with no layer: +2.31 ± 0.02 Å. The melt was held 2.39 Å taller, by an assumed 33.0 Å³ for each added cation with its oxygen, so this thickness mostly repeats an input.\nGap of the whole slab: 4.91 ± 0.05 eV, against 5.09 in the blank. It is r²SCAN's mean of 3.91 eV, plus the 1.00 eV that HSE06 adds in 4 of the cells.\nIn r²SCAN the highest filled state lies 94% on O, with 24% in the two unmelted outer layers. In r²SCAN the lowest empty state lies 50% on O, 36% on Hf, 8% on Si, with 59% in the two unmelted outer layers. A state's shares are as our DFT code divides it among the atoms, and another division would give other shares.\nEnergy to take in a cation from CaO (space group 225, relaxed in r²SCAN in VASP) and Y₂O₃ (space group 206, relaxed in r²SCAN in VASP): −0.37 ± 0.03 eV. It includes what the fast quench leaves in the glass.\nr²SCAN's root mean square force on the melted atoms was 0.20 eV/Å before it relaxed them. The largest force left in a cell has a median of 0.10 eV/Å, and is at most 2.87.", "run_times": ["melt and quench of 2 cells with the learned potential PET-MAD, 64 runs (162 atoms): 2,284 to 5,014 s each on 4 vCPUs (AMD EPYC, Intel Xeon).", "r²SCAN relaxation in our DFT code, 128 runs (162 atoms): 101 to 951 s each on 16 vCPUs (AMD EPYC, Intel Xeon).", "HSE06 single point in our DFT code, 4 runs (162 atoms): 421 to 576 s each on 16 vCPUs (AMD EPYC)."]}